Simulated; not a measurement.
{"formula": "Ba2TiSnO6", "space_group": "Fm-3m", "property": "point defect", "of": {"defect": "Nb on Ti's site"}, "method": {"name": "DD-RSH-CAM supercell at one k-point, with the atoms held where r²SCAN left them after a search in PBEsol, and corrected for its size", "program": "VASP 6.6.1, with our DFT code for the band gap and the permittivities, and pydefect 0.10.1 for the correction", "known_error": "Seventeen donors' levels were 0.19 eV from measured ones on average, but the six deeper than 0.1 eV were 0.4 off and the worst 1.7."}, "notes": ["Charges from +1 to −1 were calculated, in a supercell of 60 atoms whose images lie 9.9 Å apart. There, at one mean-value k-point, away from Γ, VASP relaxed nine defect structures with PBEsol, and then, with r²SCAN, the best at each charge that the defect held. A relaxation stops, often at its first step in the second functional, once it is predicted to gain under 4 meV more in the first or 8 meV in the second, and that gain is counted. One that runs out of steps may have up to 50 meV left. The size correction (after Kumagai and Oba) uses a static permittivity of 30.", "Only the nearest neighbours are listed, so longer bonds may be left out.", "The remaining notes are on the crystal's structure and ground state.", "In a wide-gap oxide of Ti, V, Nb, Ta, Mo or W, the gap in r²SCAN is typically 0 to 15% below the measured edge of absorption, by our tests."], "caution": "Some of these results are doubtful; see the notes after them.", "values": {"host_band_gap_eV": 5.58, "stable_charges": null, "transition_levels": [{"charges": "+1/0", "above_valence_band_eV": null, "below_conduction_band_eV": null}]}, "structure": {"cell": {"a": 8.124}, "sites": [["Ba", "8c", 0.25, 0.25, 0.25], ["Ti", "4a", 0, 0, 0], ["Sn", "4b", 0.5, 0.5, 0.5], ["O", "24e", 0.2441, 0, 0]], "relaxed_in": "r²SCAN", "starting_structure": "a calculated one from the Alexandria database"}, "ground_state": {"method": "r²SCAN", "program": "our DFT code", "energy_above_hull_meV_per_atom": 0, "magnetic_order": "none"}, "notes_on_the_results": {"notes": ["VASP then ran DD-RSH-CAM on three of the defect's structures and on the perfect cell, with the atoms held. Those are the states that were stable in r²SCAN or might become so, with any other spin that lay lowest in PBEsol but that neither of the two could hold, and the hybrid hasn't tested any other charge. The valence-band top is the perfect cell's highest level, moved by r²SCAN's step from its k-point to the true top, and the gap of 5.6 eV is DD-RSH-CAM's by our DFT code. These values leave out spin–orbit coupling, which hardly changes the ground state's gap. DD-RSH-CAM's share of exact exchange falls from 100% at short range to 20% at long range, which is the inverse of the crystal's electronic permittivity, and is half way between at 0.3 Å. Where a band edge is made of d levels whose shell isn't full, DD-RSH-CAM's gap can be far too wide: by 1 to 3 eV in the monoxides from MnO to NiO (Liu et al., 2020, J. Phys.: Condens. Matter 32, 015502). In our tests it is 0.7 eV too wide in TiO₂, whose shell is empty, and in LiCoO₂, whose cobalt has no moment, it is 6.5 eV where HSE06 gives 4.2.", "The study in r²SCAN has these doubts. An electron traps itself beside it by 0.73 eV, and in the perfect crystal by 0.59 eV, so the defect hardly binds it, and the energy and levels at a charge of 0 aren't counted. The hybrid ran only on its structures, so a level beside a charge of 0 isn't settled here either.", "As the Fermi level rises through the gap, the defect's charge seems to go from +1 to 0. (+1/0) isn't settled, and came out 4.40 eV above the valence-band top and 1.18 eV below the conduction-band bottom. No negative state was found to be stable in the gap (but no starting structure put a second electron into the first one's distortion).", "Counting from the valence-band top, the study from r²SCAN's energies, in HSE06's gap of 4.5 eV, has (+1/0) at 3.75 eV. That puts (+1/0) 0.73 eV below HSE06's conduction-band bottom. That study's energy at a charge of 0 isn't plain r²SCAN's, whose self-interaction tends to spread a carrier. The trapped electron's energy is taken from its orbital, as calculated in the same structure without that carrier. Not all of that study's levels are settled.", "At a charge of +1, it has 6 O at 2.00 Å, where Ti had 6 O at 1.98 Å. At a charge of 0, with one unpaired electron and 85% of the atoms' spin on one Nb, it has 6 O at 2.01 to 2.07 Å, where Ti had 6 O at 1.98 Å.", "With self-interaction taken out, the study in r²SCAN traps an electron 0.73 eV from the conduction-band bottom, at a charge of 0. Methods can differ by half an eV or more on such a carrier, even on one structure.", "Where Nb has a partly filled d or f shell, its levels are less sure, since its structures and spins come from semilocal functionals, and a hybrid too can misplace such a shell. At a charge of −1 the extra electrons spread widely from each of the search's usual starting structures that settled in PBEsol, whose conduction band lies too low. A DX centre isn't ruled out."]}, "run_times": {"this_property": ["Our DFT code, r²SCAN DFPT permittivity and Born charges with their ground state (10 atoms, 4×4×4 k-mesh, further k-points of its own for the field's response): 16 s on 4 vCPUs (AMD EPYC).", "Our DFT code, RPA@r²SCAN dielectric matrix at one q-point with its ground state (10 atoms, 4 k-points, 1,203 empty bands, 150 eV screening cutoff): 14 s on 16 vCPUs (Intel Xeon).", "Our DFT code, DD-RSH-CAM single point (10 atoms, 4×4×4 k-mesh): 22 s on 16 vCPUs (Intel Xeon).", "Our DFT code, HSE06 single point (10 atoms, 4×4×4 k-mesh): 8 s on 16 vCPUs (AMD EPYC).", "Our DFT code, r²SCAN single point with band energies (10 atoms, 5×5×5 k-mesh, bands at 4 k-points): 8 s on 4 vCPUs (Intel Xeon).", "Our DFT code, r²SCAN DFPT Γ-point phonons, permittivity and Born charges with their ground state (10 atoms, 4×4×4 k-mesh, further k-points of its own for the field's response): 24 s on 4 vCPUs (AMD EPYC).", "pydefect, finite-size charge corrections, 15 runs: 1 to 3 s each on 4 vCPUs (AMD EPYC), summing to 26 s.", "Its runs, timed or not, include those on the perfect crystal, and the semilocal search for the defect's structures."]}}